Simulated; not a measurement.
{"formula": "Sr3LaV3O12", "space_group": "Cm", "property": "elastic stiffness", "method": {"name": "r²SCAN, from the stresses under small strains with the atoms relaxed, at 0 K", "program": "dft", "known_error": "In our tests of r²SCAN on semiconductors and insulators without moments, the bulk modulus was typically 6% from the measured one (167 crystals), and the shear modulus 4%, mostly too high (57)."}, "notes": ["The remaining notes are on the crystal's structure and ground state.", "In our tests on thirteen oxides of pentavalent V, the gap in r²SCAN was from 13% narrower than the measured one to 30% wider, and more often wider."], "caution": "Some of these results are doubtful; see the notes after them.", "structure": {"cell": {"a": 21.058, "b": 5.577, "c": 9.244, "beta": 94.55}, "sites": [["Sr", "2a", 0, 0, 0], ["Sr", "2a", 0.0628, 0, 0.6597], ["Sr", "2a", 0.1967, 0, 0.0028], ["Sr", "2a", 0.3993, 0, -0.0028], ["Sr", "2a", 0.5385, 0, 0.3138], ["Sr", "2a", 0.8704, 0, 0.6516], ["La", "2a", 0.3209, 0, 0.3337], ["La", "2a", 0.6766, 0, 0.6408], ["V", "2a", 0.1372, 0, 0.3464], ["V", "2a", 0.2644, 0, 0.6629], ["V", "2a", 0.467, 0, 0.6663], ["V", "2a", 0.5957, 0, 0.9784], ["V", "2a", 0.8033, 0, 0.0053], ["V", "2a", 0.9274, 0, 0.3204], ["O", "2a", 0.0803, 0, 0.2069], ["O", "2a", 0.1892, 0, 0.7183], ["O", "2a", 0.2101, 0, 0.2803], ["O", "2a", 0.3194, 0, 0.8032], ["O", "2a", 0.4041, 0, 0.5336], ["O", "2a", 0.5203, 0, 0.0398], ["O", "2a", 0.5402, 0, 0.5999], ["O", "2a", 0.6475, 0, 0.1236], ["O", "2a", 0.7448, 0, 0.8631], ["O", "2a", 0.8522, 0, 0.3746], ["O", "2a", 0.8766, 0, 0.9388], ["O", "2a", 0.9771, 0, 0.4734], ["O", "4b", 0.1057, 0.2488, 0.8747], ["O", "4b", 0.125, 0.2415, 0.4562], ["O", "4b", 0.2712, 0.2495, 0.5573], ["O", "4b", 0.2993, 0.2415, 0.104], ["O", "4b", 0.4391, 0.2498, 0.2179], ["O", "4b", 0.4617, 0.2473, 0.7731]], "relaxed_in": "r²SCAN", "starting_structure": "a calculated one from the Materials Project"}, "values": {"bulk_modulus_GPa": null, "shear_modulus_GPa": null, "young_modulus_GPa": null, "poisson_ratio": null, "elastically_stable": null, "elastic_constants_GPa": null, "density_g_per_cm3": 4.58}, "ground_state": {"method": "r²SCAN", "program": "dft", "energy_above_hull_meV_per_atom": 33, "magnetic_order": "none"}, "notes_on_the_results": {"notes": ["A strain of about 1% moves atoms by up to 0.60 Å, and that cell ends about 6 meV per atom below the relaxed crystal. So the crystal is unstable, or only a small barrier keeps it from a lower structure, and there are no reliable elastic constants. Atoms of the site O13, counting that element's sites in the structure's order, move furthest, one of them roughly along [021], under the strain ε₅ = +1.5%, ε₆ = −1.5% (x along a and y in the plane of a and b).", "A linear fit to the stresses all the same gives, in GPa, C₁₁ = 112, C₁₂ = 61.3, C₁₃ = 83.4, C₂₂ = 124, C₂₃ = 65.9, C₃₃ = 157, C₄₄ = 39.6, C₅₅ = 43.3, C₆₆ = 42.8, C₁₅ = 14.2, C₂₅ = 4.5, C₃₅ = 18.3, C₄₆ = 12.3 (atoms relaxed under strains of about 1%, x along a and y in the plane of a and b). Hill's mean of those gives a bulk modulus of 87.4 GPa and a shear modulus of 35.3 GPa. These numbers may be far off, and don't count as results.", "That fit includes the lower structure's stress, so its numbers aren't this crystal's."]}, "run_times": {"this_property": ["r²SCAN relaxation in a fixed cell for the elastic constants, 8 runs (38 atoms, 48 k-points): from 1.7 min (6 steps) to 6.7 min (9 steps) on 16 vCPUs (Intel Xeon), summing to 28 min."]}}